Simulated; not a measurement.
{"formula": "SrLa2F8", "space_group": "Cm", "property": "spin–orbit splittings at the band edges", "method": {"name": "r²SCAN with spin–orbit coupling", "program": "dft", "known_error": "In our tests on 11 semiconductors with no atom heavier than tellurium, r²SCAN's split-off energies were typically 5% under the measured ones (in Carrier and Wei, arXiv:cond-mat/0403409), while its gaps are usually too narrow, and its spin splittings have had only one test against measurement (Sakano et al., arXiv:1205.3005)."}, "notes": ["The bands, and so the gap, were made self-consistent with spin–orbit coupling, with no atom moved.", "Coordinates of k are in the reciprocal axes of the conventional cell.", "The remaining notes are on the crystal's structure and ground state.", "The gap of a halide in r²SCAN is typically 25 to 35% too narrow, by our tests."], "structure": {"cell": {"a": 7.289, "b": 10.835, "c": 4.458, "beta": 105.52}, "sites": [["Sr", "2a", 0, 0, 0], ["La", "4b", 0.0111, 0.3204, 0.3853], ["F", "2a", 0.3737, 0, 0.0828], ["F", "2a", 0.6507, 0, 0.6872], ["F", "4b", -0.0016, 0.2322, 0.8763], ["F", "4b", 0.1976, 0.1337, 0.4412], ["F", "4b", 0.3141, 0.3656, 0.2851]], "relaxed_in": "r²SCAN", "starting_structure": "a calculated one from the Alexandria database"}, "values": {"r²SCAN_gap_without_the_coupling_eV": 7.37, "r²SCAN_gap_with_the_coupling_eV": 7.29, "valence_top_at": "near k = (0, 0.5, 0)", "conduction_bottom_at": "near k = (0.67, 0, 0)", "valence_spin_splitting_meV": 5, "conduction_spin_splitting_meV": 3}, "ground_state": {"method": "r²SCAN", "program": "dft", "energy_above_hull_meV_per_atom": 72, "magnetic_order": "none"}, "notes_on_the_results": {"notes": ["Without the coupling, neither edge is a threefold level that lies clear of the other bands, so no split-off energy is given.", "Spins at the valence edge: the band's two branches lie 5.3 meV apart. The edge is a valley away from the k-points at which time reversal makes them meet, so it has no linear coefficient.", "Spins at the conduction edge: the band's two branches lie 3.0 meV apart. The edge is a valley away from the k-points at which time reversal makes them meet, so it has no linear coefficient."]}, "run_times": {"this_property": ["r²SCAN+SOC single point with band energies (11 atoms, 75 k-points, with a search for the band edges over many further k-points): 35 s on 16 vCPUs (AMD EPYC)."]}}